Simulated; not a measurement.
{"formula": "NaTl2SbO6", "space_group": "R3", "property": "Bader charges", "method": {"name": "r²SCAN, with Bader's analysis of the density", "program": "our DFT code", "known_error": "In our tests on over 100 crystals, our DFT code's and VASP's mean charges of an element differed by 0.01 e in the median, and by about 0.3 e at most, in perchlorates, where our DFT code's match a calculation with all the electrons."}, "notes": ["A Bader charge is not an oxidation state: in a salt it's usually smaller, and in an alloy it also counts how the atoms share the space.", "Our own script averages the atoms' charges, and gives any maximum of the density on a bond between two like atoms of a non-metal or metalloid to those atoms.", "The values leave out spin–orbit coupling."], "values": {"mean_charges_e": {"Na": 0.88, "Tl": 1.62, "Sb": 3.01, "O": -1.19}, "mean_basin_volumes_Å3": {"Na": 7.7, "Tl": 16.7, "Sb": 9.2, "O": 13.9}}, "structure": {"cell": {"a": 5.602, "c": 14.745}, "sites": [["Na", "3a", 0, 0, 0], ["Tl", "3a", 0, 0, 0.2197], ["Tl", "3a", 0, 0, 0.7241], ["Sb", "3a", 0, 0, 0.5106], ["O", "9b", 0.0041, 0.7265, 0.5979], ["O", "9b", 0.0451, 0.346, 0.1084]], "relaxed_in": "r²SCAN", "starting_structure": "a calculated one from the Alexandria database"}, "ground_state": {"method": "r²SCAN", "program": "our DFT code", "energy_above_hull_meV_per_atom": 27, "magnetic_order": "none"}, "notes_on_the_results": {"notes": ["The remaining notes are on the crystal's structure and ground state.", "At its size, the gap in r²SCAN is typically 20 to 40% too narrow, by our tests, and can be under half the real one."]}, "run_times": {"this_property": ["Our DFT code, r²SCAN single point with Bader charges (10 atoms, 7×7×7 k-mesh): 42 s on 4 vCPUs (Intel Xeon)."]}}